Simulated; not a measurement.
{"formula": "Pd6In5Sn", "space_group": "Cmmm", "property": "relaxed structure and formation energy", "method": {"name": "r²SCAN", "program": "dft", "known_error": "On alloys and other crystals with few anions or none in our tests, it missed measured formation enthalpies by 0.05 eV per atom and volumes by 1.5% on average. Its competing phases and elements may have used any of our builds. Put on one zero, their energies agreed within 0.13 meV per atom in nine of ten, but about one magnetic run in fifty ended in another state."}, "notes": ["A learned potential took the relaxation's first steps, and DFT finished it. No distortion of lower symmetry was looked for, except any that an order of spins or orbitals brings, so the crystal may be unstable against one.", "The values with spin–orbit coupling rest on a further run, with no atom moved. All the others leave it out.", "The hull is built from a list of measured and predicted phases of these elements, in the same method. Most of those were relaxed by a learned potential and then loosely by DFT, which in a few left the potential's cell as it was.", "In our tests the cohesive energies of 22 transition metals missed by 0.4 eV per atom on average, and a compound carries its elements' errors in proportion.", "The states at the Fermi level are averaged over about 0.1 eV.", "A label such as Pd1 counts that element's sites, in the structure's order.", "The formation energy is relative to fcc Pd (ferromagnetic in r²SCAN, unlike the real metal; the moments lower that metal by about 10 meV per Pd atom), tetragonal In and grey Sn.", "Our list of phases has no other structure of this formula, so none was compared.", "r²SCAN puts grey tin, the reference for Sn, about 0.1 eV per atom too far below white tin, the metal (against the real difference in Mehl et al., arXiv:2010.07168). So a metal's formation energy can be about 0.1 eV too high for each Sn atom, as our fit to measured intermetallics also finds, with a wide scatter. That changes its energy above the hull only where elemental Sn is a competing phase."], "values": {"formation_energy_eV_per_atom": -0.526, "energy_above_hull_meV_per_atom": 35, "cohesive_energy_eV_per_atom": 3.85, "band_gap_eV": 0.0, "states_at_fermi_level_per_eV_per_atom": 0.32, "unenhanced_sommerfeld_coefficient_mJ_per_K2_per_mol_of_atoms": 0.76, "density_g_per_cm3": 10.46, "volume_Å3_per_atom": 17.61, "magnetic_order": "none", "formation_energy_with_spin_orbit_eV_per_atom": -0.522, "band_gap_with_spin_orbit_eV": 0.0, "states_at_fermi_level_with_spin_orbit_per_eV_per_atom": 0.32, "dimensions_of_bonding": 3, "is_polar": false, "nearest_neighbours_Å": {"Pd–In": 2.82, "Pd–Sn": 2.83}, "neighbours": {"Pd1": "2 Sn at 2.83 Å, 6 In (2 at 2.84 and 4 at 2.85 Å) and 6 Pd (4 at 3.26, 1 at 3.27 and 1 at 3.30 Å)", "Pd2": "7 In (1 at 2.82, 1 at 2.83 and 5 at 2.84 Å), 1 Sn at 2.83 Å and 6 Pd (2 at 3.26, 2 at 3.29 and 2 at 3.30 Å)", "In1": "8 Pd (4 at 2.82 and 4 at 2.84 Å), 4 In at 3.28 Å and 2 Sn at 3.29 Å", "In2": "8 Pd (6 at 2.84 and 2 at 2.85 Å) and 6 In (2 at 3.26, 2 at 3.28 and 2 at 3.29 Å)", "In3": "8 Pd (2 at 2.83, 4 at 2.84 and 2 at 2.85 Å), 4 In (2 at 3.24 and 2 at 3.29 Å) and 2 Sn at 3.29 Å", "Sn": "8 Pd at 2.83 Å and 6 In at 3.29 Å"}, "lowest_mixture_of_other_formulas": [{"formula": "Pd13In9", "space_group": "P-3m1", "share_of_atoms": 0.436, "formation_energy_eV_per_atom": -0.588, "structure_is_by_analogy": true}, {"formula": "Pd2In3", "space_group": "P-3m1", "share_of_atoms": 0.397, "formation_energy_eV_per_atom": -0.556, "structure_is_from": "the Materials Project"}, {"formula": "PdSn", "space_group": "Pnma", "share_of_atoms": 0.167, "formation_energy_eV_per_atom": -0.503, "structure_is_from": "the Materials Project"}], "energy_above_that_mixture_meV_per_atom": 35}, "structure": {"cell": {"a": 4.629, "b": 13.879, "c": 6.578}, "sites": [["Pd", "4k", 0, 0, 0.2511], ["Pd", "8n", 0, 0.3345, 0.2499], ["In", "2b", 0.5, 0, 0], ["In", "4i", 0, 0.1672, 0], ["In", "4j", 0, 0.1684, 0.5], ["Sn", "2c", 0.5, 0, 0.5]], "relaxed_in": "r²SCAN", "before_relaxation": {"source": "a calculated one from the Alexandria database", "space_group": "Cmmm", "cell": {"a": 4.686, "b": 14.149, "c": 6.581}, "sites": [["Pd", "4k", 0, 0, 0.2521], ["Pd", "8n", 0, 0.3351, 0.2487], ["In", "2b", 0.5, 0, 0], ["In", "4i", 0, 0.1671, 0], ["In", "4j", 0, 0.169, 0.5], ["Sn", "2c", 0.5, 0, 0.5]]}}, "notes_on_the_results": {"notes": ["The relaxed crystal is itself among the listed phases, one from Alexandria.", "No lower state came from starting with parallel spins."]}, "run_times": {"relaxation_and_ground_state": ["The learned potential PET-MAD, first guess at the structure, which DFT may not use (12 atoms): 12 s on 4 vCPUs (Intel Xeon).", "r²SCAN single point, 4 runs (12 atoms): from 7 s (144 k-points, light settings) to 29 s (144 k-points, spin-polarised, light settings) on 4 vCPUs, summing to 63 s.", "r²SCAN single point (12 atoms, 432 k-points): 13 s on 16 vCPUs (Intel Xeon).", "r²SCAN relaxation, 2 runs (12 atoms): 7 s (200 k-points, 5 steps) and 37 s (432 k-points, 4 steps) on 16 vCPUs.", "r²SCAN single point with band energies (12 atoms, 192 k-points, bands at 188 k-points): 20 s on 16 vCPUs (Intel Xeon).", "r²SCAN single point with density of states (12 atoms, 135 k-points, 1,080-point k-mesh for the density of states): 27 s on 16 vCPUs (Intel Xeon).", "r²SCAN+SOC single point with density of states (12 atoms, 135 k-points, 1,080-point k-mesh for the density of states): 33 s on 16 vCPUs (AMD EPYC).", "Together these used 42 vCPU-minutes."]}}